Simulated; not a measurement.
{"formula": "AgCuIn2Se4", "space_group": "I-4", "property": "shifts of the vibrations at Γ with pressure", "method": {"name": "harmonic modes at Γ, from force constants by displacements in r²SCAN+rVV10, in cells with 1% less and more volume, with the shape and atoms relaxed", "program": "The DFT code, with our own scripts for the modes and their slopes", "known_error": "In our tests on 14 insulators without moments, half of 62 measured slopes, all under 10 cm⁻¹ per GPa, were met within 0.4, and nine in ten within 1.1."}, "notes": ["A Grüneisen parameter is −d ln ν/d ln V, and a slope is that times the frequency over the bulk modulus, both at zero pressure and 0 K.", "Under 50 cm⁻¹ neither a Grüneisen parameter nor a slope counts as a value, since a small error in the forces can change them much.", "In our tests, two codes' Grüneisen parameters differed by up to 0.15 for lines above 170 cm⁻¹, and mostly by up to 0.4 for those from 90 to 150, and none under 90 was compared. For a line near 90 cm⁻¹ that pressure softens fast, they were −5.9 and −4.4.", "Polar modes are taken at their transverse frequencies.", "The remaining notes are on the crystal's structure and ground state.", "r²SCAN+rVV10 puts Cu's and Ag's filled d levels too high, so such a compound's gap is typically 0.6 to 1.1 eV too narrow, and can close."], "structure": {"cell": {"a": 5.911, "c": 11.831}, "sites": [["Ag", "2a", 0, 0, 0], ["Cu", "2c", 0, 0.5, 0.25], ["In", "2b", 0, 0, 0.5], ["In", "2d", 0, 0.5, 0.75], ["Se", "8g", 0.2338, 0.263, 0.3678]], "relaxed_in": "r²SCAN+rVV10", "starting_structure": "a calculated one from the Materials Project"}, "values": {"highest_mode_slope_cm-1_per_GPa": 5.6, "highest_mode_gruneisen_parameter": 1.55, "least_gruneisen_parameter_of_modes_from_50_cm-1": -1.1, "modes": [{"frequency_cm-1": 36, "symmetry": "E", "allowed_in": "Raman and infrared", "gruneisen_parameter": null, "slope_cm-1_per_GPa": null, "kinetic_energy_and_motion": "Ag 42%, Se 30%, Cu 16%"}, {"frequency_cm-1": 51, "symmetry": "B", "allowed_in": "Raman and infrared", "gruneisen_parameter": -0.7, "slope_cm-1_per_GPa": -0.6, "kinetic_energy_and_motion": "Ag 44%, In 30%, Se 23%"}, {"frequency_cm-1": 66, "symmetry": "E", "allowed_in": "Raman and infrared", "gruneisen_parameter": -1.1, "slope_cm-1_per_GPa": -1.2, "kinetic_energy_and_motion": "In 55%, Se 30%"}, {"frequency_cm-1": 68, "symmetry": "B", "allowed_in": "Raman and infrared", "gruneisen_parameter": -0.6, "slope_cm-1_per_GPa": -0.6, "kinetic_energy_and_motion": "In 33%, Cu 32%, Se 27%"}, {"frequency_cm-1": 126, "symmetry": "E", "allowed_in": "Raman and infrared", "gruneisen_parameter": 2.1, "slope_cm-1_per_GPa": 4.4, "kinetic_energy_and_motion": "Cu 33%, Ag 31%, In 20%"}, {"frequency_cm-1": 141, "symmetry": "B", "allowed_in": "Raman and infrared", "gruneisen_parameter": 1.7, "slope_cm-1_per_GPa": 4.0, "kinetic_energy_and_motion": "In 37%, Ag 26%, Cu 20%"}, {"frequency_cm-1": 162, "symmetry": "A", "allowed_in": "Raman", "gruneisen_parameter": 1.7, "slope_cm-1_per_GPa": 4.5, "kinetic_energy_and_motion": "Se 100%"}, {"frequency_cm-1": 170, "symmetry": "B", "allowed_in": "Raman and infrared", "gruneisen_parameter": 2.4, "slope_cm-1_per_GPa": 6.8, "kinetic_energy_and_motion": "Se 51%, Cu 32%; stretches Cu–Se"}, {"frequency_cm-1": 172, "symmetry": "E", "allowed_in": "Raman and infrared", "gruneisen_parameter": 2.39, "slope_cm-1_per_GPa": 6.9, "kinetic_energy_and_motion": "Se 56%, Cu 26%; stretches Cu–Se"}, {"frequency_cm-1": 173, "symmetry": "A", "allowed_in": "Raman", "gruneisen_parameter": 1.7, "slope_cm-1_per_GPa": 4.9, "kinetic_energy_and_motion": "Se 100%"}, {"frequency_cm-1": 188, "symmetry": "A", "allowed_in": "Raman", "gruneisen_parameter": 1.33, "slope_cm-1_per_GPa": 4.2, "kinetic_energy_and_motion": "Se 100%"}, {"frequency_cm-1": 201, "symmetry": "E", "allowed_in": "Raman and infrared", "gruneisen_parameter": 1.66, "slope_cm-1_per_GPa": 5.6, "kinetic_energy_and_motion": "Se 57%, In 39%"}, {"frequency_cm-1": 204, "symmetry": "B", "allowed_in": "Raman and infrared", "gruneisen_parameter": 1.78, "slope_cm-1_per_GPa": 6.1, "kinetic_energy_and_motion": "Se 72%, In 24%"}, {"frequency_cm-1": 209, "symmetry": "E", "allowed_in": "Raman and infrared", "gruneisen_parameter": 1.62, "slope_cm-1_per_GPa": 5.7, "kinetic_energy_and_motion": "Se 68%, In 31%"}, {"frequency_cm-1": 216, "symmetry": "B", "allowed_in": "Raman and infrared", "gruneisen_parameter": 1.55, "slope_cm-1_per_GPa": 5.6, "kinetic_energy_and_motion": "Se 65%, In 33%"}], "bulk_modulus_GPa": 60, "percent_change_of_axes_for_1_percent_of_volume": {"a": 0.35, "c": 0.29}}, "ground_state": {"method": "r²SCAN+rVV10", "program": "dft", "energy_above_hull_meV_per_atom": 4, "magnetic_order": "none"}, "notes_on_the_results": {"notes": ["A separate calculation of its harmonic spectrum, by frozen waves, found no imaginary mode at its own wavevectors."]}, "run_times": {"this_property": ["r²SCAN+rVV10 relaxation in a fixed cell, 5 runs (8 atoms, 200 k-points): from 7 s (1 step) to 13 s (3 steps) on 16 vCPUs (AMD EPYC), summing to 52 s.", "r²SCAN+rVV10 finite-difference Γ-point phonons with their ground state, 4 runs (8 atoms): from 2.1 min (200 k-points) to 9.5 min (800 k-points) on 16 vCPUs (AMD EPYC), summing to 24 min.", "Together these used 6.6 vCPU-hours."]}}